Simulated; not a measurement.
{"formula": "Sc3Zr13", "space_group": "Amm2", "property": "relaxed structure and formation energy", "method": {"name": "r²SCAN", "program": "dft", "known_error": "On alloys and other crystals with few anions or none in our tests, it missed measured formation enthalpies by 0.05 eV per atom and volumes by 1.5% on average. Its competing phases and elements may have used any of our builds. Put on one zero, their energies agreed within 0.13 meV per atom in nine of ten, but about one magnetic run in fifty ended in another state."}, "notes": ["A learned potential took the relaxation's first steps, and DFT finished it. No distortion of lower symmetry was looked for, except any that an order of spins or orbitals brings, so the crystal may be unstable against one.", "The hull is built from a list of measured and predicted phases of these elements, in the same method. Most of those were relaxed by a learned potential and then loosely by DFT, which in a few left the potential's cell as it was.", "In our tests the cohesive energies of 22 transition metals missed by 0.4 eV per atom on average, and a compound carries its elements' errors in proportion.", "The states at the Fermi level are averaged over about 0.1 eV.", "A label such as Sc1 counts that element's sites, in the structure's order.", "The formation energy is relative to hcp Sc (ferromagnetic in r²SCAN, unlike the real metal; the moments lower that metal by about 40 meV per Sc atom) and ω-Zr (lower in r²SCAN than its usual form)."], "values": {"formation_energy_eV_per_atom": 0.067, "energy_above_hull_meV_per_atom": 85, "cohesive_energy_eV_per_atom": 5.31, "band_gap_eV": 0.0, "states_at_fermi_level_per_eV_per_atom": 1.5, "unenhanced_sommerfeld_coefficient_mJ_per_K2_per_mol_of_atoms": 3.55, "density_g_per_cm3": 5.84, "volume_Å3_per_atom": 23.47, "magnetic_order": "none", "dimensions_of_bonding": 3, "is_polar": true, "nearest_neighbours_Å": {"Sc–Zr": 3.15, "Zr–Zr": 3.16}, "neighbours": {"Sc1": "10 Zr at 3.15 to 3.29 Å and 2 Sc at 3.24 Å [cuboctahedron]", "Sc2": "11 Zr at 3.18 to 3.27 Å and 1 Sc at 3.24 Å [cuboctahedron]", "Zr1, Zr2, Zr3 and Zr6": "10 Zr at 3.16 to 3.27 Å and 2 Sc at 3.18 to 3.23 Å [cuboctahedron]", "Zr4": "11 Zr at 3.18 to 3.23 Å and 1 Sc at 3.20 Å [cuboctahedron]", "Zr5": "4 Sc (1 at 3.15, 2 at 3.27 and 1 at 3.29 Å) and 8 Zr at 3.16 to 3.27 Å [cuboctahedron]", "Zr7": "3 Sc (1 at 3.19 and 2 at 3.24 Å) and 9 Zr at 3.19 to 3.23 Å [cuboctahedron]"}, "lowest_mixture_of_other_formulas": [{"formula": "ScZr8", "space_group": "P6/mmm", "share_of_atoms": 0.914, "formation_energy_eV_per_atom": -0.02, "structure_is_by_analogy": true}, {"formula": "Sc", "share_of_atoms": 0.086}], "energy_above_that_mixture_meV_per_atom": 85}, "structure": {"cell": {"a": 9.071, "b": 9.117, "c": 9.081}, "sites": [["Sc", "2a", 0, 0, 0], ["Sc", "4c", 0.2516, 0, 0.2537], ["Zr", "2a", 0, 0, 0.5059], ["Zr", "2b", 0.5, 0, 0.0018], ["Zr", "2b", 0.5, 0, 0.5015], ["Zr", "4c", 0.2507, 0, 0.7528], ["Zr", "4d", 0, 0.2435, 0.7542], ["Zr", "4e", 0.5, 0.2495, 0.2524], ["Zr", "8f", 0.251, 0.2477, 0.5018]], "relaxed_in": "r²SCAN", "before_relaxation": {"source": "a calculated one from the Alexandria database", "space_group": "Amm2", "cell": {"a": 8.988, "b": 9.106, "c": 9.088}, "sites": [["Sc", "2a", 0, 0, 0], ["Sc", "4c", 0.2509, 0, 0.2537], ["Zr", "2a", 0, 0, 0.5052], ["Zr", "2b", 0.5, 0, 0.0037], ["Zr", "2b", 0.5, 0, 0.5014], ["Zr", "4c", 0.2514, 0, 0.7533], ["Zr", "4d", 0, 0.2454, 0.7541], ["Zr", "4e", 0.5, 0.2486, 0.2522], ["Zr", "8f", 0.2509, 0.2488, 0.502]]}}, "notes_on_the_results": {"notes": ["Another structure of this formula, one from Alexandria in space group Amm2 too but with its atoms arranged differently, lies 64 meV per atom below the crystal. That structure has a formation energy of 0.003 eV per atom and 23.5 Å³ per atom, and is listed with 16 atoms in its primitive cell. On its own mesh of k-points, that structure's gap is zero in r²SCAN.", "No lower state came from starting with parallel or opposed spins."]}, "run_times": {"relaxation_and_ground_state": ["The learned potential PET-MAD, first guess at the structure, which DFT may not use (16 atoms): 12 s on 4 vCPUs (AMD EPYC).", "r²SCAN single point, 2 runs (16 atoms): 24 s (108 k-points, light settings) and 2.2 min (32 k-points, spin-polarised) on 4 vCPUs (Intel Xeon).", "r²SCAN single point, 22 runs (16 atoms): from 20 s to 75 s (both of those: 108 k-points, spin-polarised, light settings) on 16 vCPUs (Intel Xeon), summing to 12 min.", "r²SCAN relaxation (16 atoms, 108 k-points, 5 steps): 30 s on 16 vCPUs (Intel Xeon).", "r²SCAN single point with band energies (16 atoms, 108 k-points, bands at 109 k-points): 62 s on 16 vCPUs (Intel Xeon).", "Together these used 3.9 vCPU-hours."]}}